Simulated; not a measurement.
{"formula": "RbMnTiSe3", "space_group": "P2_1/m", "property": "relaxed structure and formation energy", "method": {"name": "r²SCAN+rVV10", "program": "dft"}, "notes": ["A learned potential took the relaxation's first steps, and DFT finished it. No distortion of lower symmetry was looked for, except any that an order of spins or orbitals brings, so the crystal may be unstable against one.", "The hull is built from a list of measured and predicted phases of these elements, in the same method. Most of those were relaxed by a learned potential and then loosely by DFT, which in a few left the potential's cell as it was.", "In our tests the cohesive energies of 22 transition metals missed by 0.4 eV per atom on average, and a compound carries its elements' errors in proportion.", "A label such as Se1 counts that element's sites, in the structure's order.", "The formation energy is relative to bcc Rb, antiferromagnetic δ-Mn (lower in r²SCAN+rVV10 than its usual form), ω-Ti (lower in r²SCAN+rVV10 than its usual form) and trigonal Se.", "Our list of phases has no other structure of this formula, so none was compared.", "Its gap is called direct or indirect in the zone of the magnetic cell, which is twice as large as the crystal's primitive cell and folds its bands.", "Without a U, the gap in r²SCAN+rVV10 of a compound with moments on an open d shell can be several times too narrow.", "r²SCAN+rVV10 can choose the wrong magnetic order, or give one to a crystal that really has none."], "structure": {"cell": {"a": 3.875, "b": 10.187, "c": 7.822, "beta": 103.23}, "sites": [["Rb", "2e", 0.2411, 0.25, 0.5043], ["Mn", "2e", 0.4973, 0.25, 0.0663], ["Ti", "2a", 0, 0, 0], ["Se", "2e", 0.9113, 0.25, 0.8685], ["Se", "4f", 0.379, 0.5447, 0.7683]], "relaxed_in": "r²SCAN+rVV10", "before_relaxation": {"source": "a calculated one from the Alexandria database", "space_group": "Cmcm", "cell": {"a": 3.836, "b": 15.781, "c": 10.069}, "sites": [["Rb", "4c", 0, 0.252, 0.25], ["Mn", "4c", 0, 0.5345, 0.25], ["Ti", "4a", 0, 0, 0], ["Se", "4c", 0, 0.9369, 0.25], ["Se", "8f", 0, 0.3862, 0.5441]]}}, "values": {"formation_energy_eV_per_atom": -1.28, "energy_above_hull_meV_per_atom": 37, "cohesive_energy_eV_per_atom": 4.17, "band_gap_eV": 0.55, "gap_is_direct": false, "least_direct_gap_eV": 0.59, "density_g_per_cm3": 4.7, "volume_Å3_per_atom": 25.05, "magnetic_order": "antiferromagnetic", "kind_of_order_is_decided_in_this_method": true, "net_moment_μB_per_formula_unit": 0.0, "dimensions_of_bonding": 3, "is_polar": false, "nearest_neighbours_Å": {"Mn–Se": 2.44, "Ti–Se": 2.62, "Rb–Se": 3.38}, "neighbours": {"Rb": "8 Se at 3.38 to 3.61 Å", "Mn": "4 Se (1 at 2.44, 2 at 2.45 and 1 at 2.47 Å) and 2 Ti at 3.16 Å [MnSe₄ tetrahedron, angles 104 to 117°]", "Ti": "6 Se (2 at 2.62, 2 at 2.70 and 2 at 2.74 Å) and 2 Mn at 3.16 Å [TiSe₆ octahedron, angles 84 to 96°]", "Se1": "2 Mn at 2.44 and 2.47 Å (104° apart), 2 Ti at 2.74 Å and 2 Rb at 3.38 and 3.39 Å", "Se2": "1 Mn at 2.45 Å, 2 Ti at 2.62 and 2.70 Å and 3 Rb (1 at 3.51, 1 at 3.54 and 1 at 3.61 Å)"}, "shortest_distances_of_other_pairs_Å": {"Rb–Mn": 3.78, "Rb–Rb": 3.88, "Mn–Mn": 3.88, "Ti–Ti": 3.88}, "lowest_mixture_of_other_formulas": [{"formula": "Rb2Mn3Se4", "space_group": "Ibam", "share_of_atoms": 0.5, "formation_energy_eV_per_atom": -1.199, "structure_is_from": "the Materials Project"}, {"formula": "RbTi5Se8", "space_group": "C2/m", "share_of_atoms": 0.359, "formation_energy_eV_per_atom": -1.431, "structure_is_from": "the Materials Project"}, {"formula": "Rb2TiSe3", "space_group": "C2/c", "share_of_atoms": 0.077, "formation_energy_eV_per_atom": -1.464, "structure_is_from": "Alexandria"}, {"formula": "RbTi6Se8", "space_group": "P-3", "share_of_atoms": 0.064, "formation_energy_eV_per_atom": -1.424, "structure_is_from": "the Materials Project"}], "energy_above_that_mixture_meV_per_atom": 37}, "notes_on_the_results": {"notes": ["The crystal's relaxation began in space group Cmcm with 12 atoms in the primitive cell, and didn't keep that symmetry.", "Through its 4 Se, Mn shares edges with 4 Ti, and corners with 2 Mn (Mn–Se–Mn 104°). Through its 6 Se, Ti shares edges with 4 Mn and 2 Ti, and corners with 2 Ti (Ti–Se–Ti 137°). That count leaves out Rb."], "on_the_method": {"known_error": "On compounds with a large volume per atom in our tests, it missed measured formation enthalpies by 0.06 eV per atom and volumes by 1.7% on average. Its competing phases and elements may have used any of our builds. Put on one zero, their energies agreed within 0.13 meV per atom in nine of ten, but about one magnetic run in fifty ended in another state."}}, "run_times": {"relaxation_and_ground_state": ["The learned potential PET-OMat, first guess at the structure, which DFT may not use (12 atoms): 11 s on 4 vCPUs (AMD EPYC).", "r²SCAN+rVV10 single point (12 atoms, 48 k-points, spin-polarised): 2.1 min on 4 vCPUs (Intel Xeon).", "r²SCAN+rVV10 single point (12 atoms, 144 k-points, spin-polarised, light settings): 53 s on 16 vCPUs (Intel Xeon).", "r²SCAN+rVV10 relaxation, 2 runs (spin-polarised, 5 steps): 24 s (12 atoms, 144 k-points) and 42 s (24 atoms, 36 k-points) on 16 vCPUs (Intel Xeon).", "r²SCAN+rVV10 single point, 14 runs (spin-polarised): from 14 s (12 atoms, 144 k-points, light settings) to 4.8 min (24 atoms, 96 k-points, light settings) on 16 vCPUs, summing to 12 min.", "r²SCAN+rVV10 single point with band energies, 2 runs (24 atoms, 60 k-points, spin-polarised): 25 s (bands at 43 k-points) and 57 s (bands at 86 k-points) on 16 vCPUs.", "Together these used 4.4 vCPU-hours."]}}